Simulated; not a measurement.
{"formula": "UI2F", "space_group": "R3m", "property": "band gap", "method": {"name": "HSE06, without phonons or spin–orbit coupling", "program": "dft", "known_error": "We have no test on such magnets, and in our tests on four magnetic dioxides of actinides HSE06 missed the measured gap by 0.3 eV on average."}, "notes": ["The least direct gap is taken within one spin.", "Spin–orbit coupling, which is left out, splits a partly filled f shell, and may change this gap markedly.", "Coordinates of k are in the reciprocal axes of the conventional cell.", "The remaining notes are on the crystal's structure and ground state.", "A partly filled 5f shell has several states in r²SCAN, and a calculation can end in one that is up to 0.1 eV per atom above the lowest, with another gap and another ranking of the magnetic orders.", "The ground state's moments on uranium are the spins alone, without the orbital moments that spin–orbit coupling brings. The real moments on uranium, and their order, may be quite different, or they may vanish.", "r²SCAN puts the filled 5f levels of uranium too high and the empty ones too low, so the real gap may be much wider than r²SCAN's, as it was by 1.5 to 2 eV in our tests of three dioxides.", "r²SCAN+rVV10 can choose the wrong magnetic order, or give one to a crystal that really has none."], "caution": "The crystal's structure or ground state is in some doubt; see the notes after the results.", "values": {"band_gap_eV": 1.88, "gap_type": "indirect", "valence_top_at": "zone-boundary point k = (0.5, 0, 0.5)", "conduction_bottom_at": "Γ", "least_direct_gap_eV": 2.03, "least_direct_gap_at": "Γ", "band_gap_with_spin_orbit_eV": null}, "structure": {"cell": {"a": 4.248, "c": 23.457}, "sites": [["U", "3a", 0, 0, 0], ["I", "3a", 0, 0, 0.2396], ["I", "3a", 0, 0, 0.4272], ["F", "3a", 0, 0, 0.6667]], "relaxed_in": "r²SCAN+rVV10", "starting_structure": "a calculated one from the Alexandria database"}, "ground_state": {"method": "r²SCAN+rVV10", "program": "dft", "energy_above_hull_meV_per_atom": 0, "band_gap_eV": 0.73, "band_gap_with_spin_orbit_eV": 0.56, "magnetic_order": "ferromagnetic", "kind_of_order_is_decided_in_this_method": false}, "notes_on_the_results": {"notes": ["Both edges belong to the majority spin.", "HSE06 with spin–orbit coupling isn't set up here for magnets. The change that the coupling makes in r²SCAN+rVV10 would leave a gap of 1.71 eV, but what it does to this partly filled shell there needn't hold in HSE06.", "The remaining notes are on the crystal's structure and ground state.", "The magnetic order is undecided, since an order that lay near or below parallel spins in rougher runs has no final run on this structure.", "The gap depends on the magnetic order: on the k-points of the final runs in r²SCAN+rVV10, an order with opposed spins at +4.2 meV per U has a gap about 0.3 eV wider than the given order's.", "A distortion to a lower symmetry shifts atoms by up to 0.02 Å, which is averaged out in the structure that is given."]}, "run_times": {"this_property": ["HSE06 single point with band energies, 2 runs (4 atoms, 64 k-points, bands at 4 k-points, spin-polarised): 73 s to 2.0 min each on 16 vCPUs.", "PBEsol+U single point, 2 runs (4 atoms, 24 k-points, spin-polarised): 4 to 8 s each on 4 vCPUs (AMD EPYC).", "PBEsol+U search for the lowest filling of the orbitals (4 atoms, 24 k-points, spin-polarised, light settings): 18 s on 4 vCPUs (Intel Xeon).", "Together these used 54 vCPU-minutes."]}}